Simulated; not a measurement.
{"formula": "PaPSe", "space_group": "I4/mmm", "property": "magnetic ground state among collinear orders", "method": {"name": "r²SCAN", "program": "dft", "known_error": "On compounds of Ce, Yb and the actinides in our tests, it told rightly whether a magnet has a net moment or is an antiferromagnet in 29 of 41, and gave moments to 30 of 43 that have no magnetic order. Its competing phases and elements may have used any of our builds. Put on one zero, their energies agreed within 0.13 meV per atom in nine of ten, but about one magnetic run in fifty ended in another state."}, "notes": ["The moments are spins alone, and a site's is that within a sphere whose radius is about 0.4 of its atom's shortest bond.", "The values with spin–orbit coupling rest on a further run, with no atom moved and the spins started along c. All the others leave it out.", "Few compounds of Pa have been made, so a missing competing phase is likelier than usual.", "DFT can miss strong correlation in the 5f bands of protactinium, so the real states at the Fermi level may be quite different."], "caution": "Some of these results are doubtful; see the notes after them.", "values": {"magnetic_order": "antiferromagnetic", "kind_of_order_is_decided_in_this_method": false, "net_moment_μB_per_formula_unit": 0.0, "site_moments_μB": {"Pa": [0.23, -0.23]}, "with_spin_orbit": {"sizes_of_spin_moments_μB": {"Pa": 0.02}}, "without_it_on_the_same_k_points": {"sizes_of_spin_moments_μB": {"Pa": 0.23}}, "list_of_orders": [{"order": "parallel spins", "energy_meV_per_magnetic_atom": -4.7}, {"order": "the ground state's order (spins opposed in none of the Pa–Pa pairs at 3.84 Å, half at 3.99 Å and all at 5.64 Å)", "energy_meV_per_magnetic_atom": -2.3}, {"order": "spins opposed in all of the Pa–Pa pairs at 3.84 Å, none at 3.99 Å and none at 5.64 Å", "energy_meV_per_magnetic_atom": -1.6}, {"order": "no moments", "energy_meV_per_magnetic_atom": 0}]}, "structure": {"cell": {"a": 3.989, "c": 16.044}, "sites": [["Pa", "4e", 0, 0, 0.1203], ["P", "4c", 0, 0.5, 0], ["Se", "4e", 0, 0, 0.3146]], "relaxed_in": "r²SCAN", "starting_structure": "a calculated one from the Alexandria database"}, "ground_state": {"method": "r²SCAN", "program": "dft", "energy_above_hull_meV_per_atom": 13}, "notes_on_the_results": {"notes": ["By their coarse meshes of k-points, the list's energies can be several meV off.", "Learned potentials relaxed some other structures of this formula and put them higher, and DFT didn't calculate them, so one may still be lower.", "The magnetic order is undecided, since the lowest states are too close to rank with confidence. One of them has a net moment of 0.4 μB per formula unit, and the values are for another. Spins are parallel out to 3.86 Å, and opposed in half of the Pa–Pa pairs at 3.99 Å and in half at 5.03 Å. The spins form (101) layers 0.9 to 2.9 Å apart, two up and two down. Only some starts reach its moments, and DFT often gives such a metal moments that the real one lacks, so this one's may not be real.", "This is the lowest state found from ten collinear starts. The list's distances and energies, per Pa, are from rougher runs with fewer k-points, on the structure relaxed from parallel spins. With the two compared states relaxed and with the full k-points, this state lies 2.1 meV per Pa below the state without moments.", "Spin–orbit coupling takes the ground state's density of states at the Fermi level from 0.69 to 1.04 per eV per atom. So large a change may come from a sharp peak, and is then unreliable.", "The moments vanish in a run with spin–orbit coupling, so the magnetic order that is given may exist only without it."]}}